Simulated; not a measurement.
{"series": "Guests as interstitials at the coincidence interface of C54 TiSi2(001) with Si-terminated 3C-SiC(111)", "what_changes": "the guest", "about": "These values are gathered from the members' own records, and the series may have further members that aren't given here. A pair of members is compared in the methods that have both. The methods disagree on it if two put it in opposite orders, each by more than any stated margin, and it's otherwise too close to tell if one is within that margin. Signs are counted likewise. A percentage is null where the mean size is within the margin. Agreement between methods doesn't show that they're right.", "quantities": [{"quantity": "segregation energy, in eV: the guest's lowest form at the interface less its lowest in the bulk, so negative where it's bound", "methods_and_checks": ["r²SCAN relaxations, from a learned potential's search, with the other methods as single points on those structures, scaled to their own lattices. They're at 0 K, with one guest in a small periodic cell. A guest is kept to its named sort of site, in the bulk too, though it may prefer another. In our tests on 6 cases at interfaces, twice the area moved the lowest segregation energy by 0.04 eV on average (8% of the mean size, and at most 0.11 eV), and the change in the work of separation by 0.07 eV on average (8% of the mean size, and at most 0.18 eV). Harder searches on other potentials found a form over 0.05 eV lower, in the bulk or at the interface, in none of 20 random cases, and on the faces in 4 of 20. None of those tests had a compound wire or SiO2. An added guest in a conducting compound has many forms. Too few measurements could be compared to pass or fail our segregation energies at interfaces. Against the only one, a loosely measured enthalpy at Al's interface with Al₂O₃, r²SCAN bound the guest too weakly, by 57% of the measured size."], "members": [{"member": "H as an interstitial", "r²SCAN": -0.29, "PBEsol": -0.29}, {"member": "B as an interstitial"}, {"member": "C as an interstitial", "note": "In PBEsol, at the interface, there's no value. Another form or spin state lies over 0.05 eV below r²SCAN's lowest there, in that method.", "r²SCAN": -1.9, "RPBE": -1.79}, {"member": "N as an interstitial", "r²SCAN": -2.58, "PBEsol": -2.3, "RPBE": -2.37}, {"member": "O as an interstitial", "r²SCAN": -2.46, "PBEsol": -2.2, "RPBE": -2.28}, {"member": "F as an interstitial", "r²SCAN": -2.19, "PBEsol": -1.83, "RPBE": -2.1}]}, {"quantity": "change in the ideal work of separation, in eV for each guest, when the interface is parted into two free faces, with the guest on the face of the wire", "methods_and_checks": ["r²SCAN relaxations, from a learned potential's search, with the other methods as single points on those structures, scaled to their own lattices. They're at 0 K, with one guest in a small periodic cell. A guest is kept to its named sort of site, in the bulk too, though it may prefer another. In our tests on 6 cases at interfaces, twice the area moved the lowest segregation energy by 0.04 eV on average (8% of the mean size, and at most 0.11 eV), and the change in the work of separation by 0.07 eV on average (8% of the mean size, and at most 0.18 eV). Harder searches on other potentials found a form over 0.05 eV lower, in the bulk or at the interface, in none of 20 random cases, and on the faces in 4 of 20. None of those tests had a compound wire or SiO2. An added guest in a conducting compound has many forms. This sort missed its lab check, of the sign of a guest's effect on adhesion. With the guest in the lowest form that counted on either face, r²SCAN (in some cases r²SCAN+rVV10) had the right sign in 12 of 13 cases where it lowers a measured adhesion, and in 6 of 11 where it raises one (3 of 11 before we found values on oxides' faces unsound, and stopped counting them). With the guest kept on the wire's face those were 9 of 13 and 9 of 11. Most of the measurements are loose, and a bare face can be far more reactive than a real one."], "members": [{"member": "H as an interstitial", "note": "In r²SCAN, PBEsol and RPBE, on the faces, the cell without the guest is magnetic, and the guest can change its moments. "}, {"member": "B as an interstitial", "note": "A form that counts on the faces moves three or more of the host's atoms by over 0.6 Å in this narrow cell, so its energy may depend on the coverage. A form on the faces that relaxed about 0.1 eV lower isn't counted, since in it the guest has sunk into the other material, or displaced one of its atoms. In r²SCAN, PBEsol and RPBE, on the faces, the cell without the guest is magnetic, and the guest can change its moments. "}, {"member": "C as an interstitial", "note": "In PBEsol, at the interface, there's no value. Another form or spin state lies over 0.05 eV below r²SCAN's lowest there, in that method. In a form that counts on the faces, the pushed Si atom lies 4.4 Å from the guest. So they're nearly two separate defects, which may gain more by parting further than was allowed. In r²SCAN, PBEsol and RPBE, on the faces, the cell without the guest is magnetic, and the guest can change its moments. "}, {"member": "N as an interstitial", "note": "A form that counts on the faces moves three or more of the host's atoms by over 0.6 Å in this narrow cell, so its energy may depend on the coverage. In r²SCAN, PBEsol and RPBE, on the faces, the cell without the guest is magnetic, and the guest can change its moments. "}, {"member": "O as an interstitial", "note": "In r²SCAN, PBEsol and RPBE, on the faces, the cell without the guest is magnetic, and the guest can change its moments. ", "r²SCAN": -0.93, "PBEsol": -1.21}, {"member": "F as an interstitial", "note": "A form that counts on the faces moves three or more of the host's atoms by over 0.6 Å in this narrow cell, so its energy may depend on the coverage. In r²SCAN, PBEsol and RPBE, on the faces, the cell without the guest is magnetic, and the guest can change its moments. ", "r²SCAN": -2.56, "PBEsol": -3.17, "RPBE": -2.79}]}, {"quantity": "change in the ideal work of separation, in eV for each guest, when the interface is parted into two free faces, with the guest on the face of the other material", "methods_and_checks": ["r²SCAN relaxations, from a learned potential's search, with the other methods as single points on those structures, scaled to their own lattices. They're at 0 K, with one guest in a small periodic cell. A guest is kept to its named sort of site, in the bulk too, though it may prefer another. In our tests on 6 cases at interfaces, twice the area moved the lowest segregation energy by 0.04 eV on average (8% of the mean size, and at most 0.11 eV), and the change in the work of separation by 0.07 eV on average (8% of the mean size, and at most 0.18 eV). Harder searches on other potentials found a form over 0.05 eV lower, in the bulk or at the interface, in none of 20 random cases, and on the faces in 4 of 20. None of those tests had a compound wire or SiO2. An added guest in a conducting compound has many forms. This sort missed its lab check, of the sign of a guest's effect on adhesion. With the guest in the lowest form that counted on either face, r²SCAN (in some cases r²SCAN+rVV10) had the right sign in 12 of 13 cases where it lowers a measured adhesion, and in 6 of 11 where it raises one (3 of 11 before we found values on oxides' faces unsound, and stopped counting them). With the guest kept on the wire's face those were 9 of 13 and 9 of 11. Most of the measurements are loose, and a bare face can be far more reactive than a real one."], "members": [{"member": "H as an interstitial", "note": "In r²SCAN, PBEsol and RPBE, on the faces, the cell without the guest is magnetic, and the guest can change its moments. ", "r²SCAN": -1.78, "PBEsol": -1.6, "RPBE": -1.76}, {"member": "B as an interstitial", "note": "A form that counts on the faces moves three or more of the host's atoms by over 0.6 Å in this narrow cell, so its energy may depend on the coverage. A form on the faces that relaxed about 0.1 eV lower isn't counted, since in it the guest has sunk into the other material, or displaced one of its atoms. In r²SCAN, PBEsol and RPBE, on the faces, the cell without the guest is magnetic, and the guest can change its moments. "}, {"member": "C as an interstitial", "note": "In PBEsol, at the interface, there's no value. Another form or spin state lies over 0.05 eV below r²SCAN's lowest there, in that method. In a form that counts on the faces, the pushed Si atom lies 4.4 Å from the guest. So they're nearly two separate defects, which may gain more by parting further than was allowed. In r²SCAN, PBEsol and RPBE, on the faces, the cell without the guest is magnetic, and the guest can change its moments. ", "RPBE": 0.42}, {"member": "N as an interstitial", "note": "A form that counts on the faces moves three or more of the host's atoms by over 0.6 Å in this narrow cell, so its energy may depend on the coverage. In r²SCAN, PBEsol and RPBE, on the faces, the cell without the guest is magnetic, and the guest can change its moments. ", "r²SCAN": 0.96, "PBEsol": 0.25, "RPBE": 0.46}, {"member": "O as an interstitial", "note": "In r²SCAN, PBEsol and RPBE, on the faces, the cell without the guest is magnetic, and the guest can change its moments. ", "PBEsol": -0.73, "RPBE": -0.59}, {"member": "F as an interstitial", "note": "A form that counts on the faces moves three or more of the host's atoms by over 0.6 Å in this narrow cell, so its energy may depend on the coverage. In r²SCAN, PBEsol and RPBE, on the faces, the cell without the guest is magnetic, and the guest can change its moments. ", "r²SCAN": -3.3, "PBEsol": -3.72, "RPBE": -3.45}]}]}